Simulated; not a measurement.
{"formula": "Ca5Sn3S11", "space_group": "P-1", "property": "effective masses", "method": {"name": "r²SCAN+rVV10 without spin–orbit coupling or phonons, as the bare bands' conductivity masses, averaged over each edge's carriers at 300 K", "program": "The DFT code and BoltzTraP2 26.3.1", "known_error": "In our tests against HSE06 with spin–orbit coupling, r²SCAN's mean masses were 8% off for the electrons of 12 semiconductors and 13% off for the holes of nine, which were mostly too light."}, "notes": ["A carrier's mass is the harmonic mean over directions.", "The distance to the next band is the least at one k-point, among the states within 0.1 eV of the edge.", "The remaining notes are on the crystal's structure and ground state.", "The gap in r²SCAN+rVV10 is typically 20 to 30% too narrow, by our tests."], "caution": "The crystal's structure or ground state is in some doubt; see the notes after the results.", "values": {"electron_mass_mₑ": 0.79, "electron_masses_by_direction_mₑ": {"at 5° from [1−1−1]": 0.46, "at 26° from [101]": 1.1, "at 23° from b": 1.4}, "electron_density_of_states_mass_mₑ": 0.75, "effective_density_of_conduction_states_at_300_K_per_cm3": 1.6e+19, "conduction_bottom_at": "Γ", "distance_to_the_next_conduction_band_eV": 0.26, "hole_mass_mₑ": 1.9, "hole_masses_by_direction_mₑ": {"at 2° from [1−10]": 0.7, "at 2° from [110]": 8.7, "at 2° from the normal to the ab plane": 41}, "hole_density_of_states_mass_mₑ": 3.1, "effective_density_of_valence_states_at_300_K_per_cm3": 1.4e+20, "valence_top_at": "Γ", "distance_to_the_next_valence_band_eV": 0.01}, "structure": {"cell": {"a": 8.588, "b": 8.55, "c": 13.541, "alpha": 83.1, "beta": 86.9, "gamma": 76.83}, "sites": [["Ca", "2i", 0.0702, 0.4911, 0.2402], ["Ca", "2i", 0.1363, 0.947, 0.7782], ["Ca", "2i", 0.3034, 0.2446, 0.9801], ["Ca", "2i", 0.3637, 0.184, 0.5361], ["Ca", "2i", 0.4349, 0.552, 0.7325], ["Sn", "2i", 0.15, 0.7086, 0.4665], ["Sn", "2i", 0.2287, 0.7068, 0.018], ["Sn", "2i", 0.3877, 0.998, 0.2577], ["S", "2i", 0.0168, 0.2133, 0.8925], ["S", "2i", 0.0745, 0.2336, 0.6367], ["S", "2i", 0.1274, 0.6866, 0.6413], ["S", "2i", 0.1779, 0.5888, 0.8729], ["S", "2i", 0.1647, 0.1446, 0.1695], ["S", "2i", 0.3032, 0.4677, 0.4044], ["S", "2i", 0.3551, 0.4667, 0.1171], ["S", "2i", 0.2932, 0.9274, 0.431], ["S", "2i", 0.3724, 0.9022, 0.9484], ["S", "2i", 0.4139, 0.2367, 0.7711], ["S", "2i", 0.4388, 0.8715, 0.6643]], "relaxed_in": "r²SCAN+rVV10", "starting_structure": "a calculated one from the Alexandria database"}, "ground_state": {"method": "r²SCAN+rVV10", "program": "dft", "energy_above_hull_meV_per_atom": 89, "magnetic_order": "none"}, "notes_on_the_results": {"notes": ["The remaining notes are on the crystal's structure and ground state.", "The crystal's relaxation moved far from the starting structure."]}, "run_times": {"this_property": ["r²SCAN+rVV10 single point with band energies, 5 runs (38 atoms, 12 k-points): from 21 s (bands at 31 k-points) to 4.0 min (bands at 320 k-points) on 16 vCPUs, summing to 9.7 min.", "BoltzTraP2, band interpolation and Boltzmann transport (38 atoms, 12 bands, 506 irreducible k-points): 4 s on 4 vCPUs (Intel Xeon).", "Together these used 2.6 vCPU-hours."]}}